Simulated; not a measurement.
{"property": "adsorption energy", "adsorbate": "Zr(NMe2)4", "adsorbate_name": "tetrakis(dimethylamido)zirconium", "adsorbate_formula": "C8H24N4Zr", "surface": "dried amorphous SiO₂, with strained, exposed Si and 1.4 free OH per nm²", "series": ["Adsorption of compounds of Zr on dried amorphous SiO₂, with strained, exposed Si and 1.4 free OH per nm², changing the ligands", "Adsorption of the compounds M(NMe2)4 on dried amorphous SiO₂, with strained, exposed Si and 1.4 free OH per nm², changing the central atom M", "Adsorption of Zr(NMe2)4 on amorphous SiO₂, changing how the surface is ended"], "definition": "The energy of the slab with one adsorbate, less those of the relaxed clean slab and the free adsorbate, so that a negative one means binding. It has no zero-point, thermal or spin–orbit term.", "method": "Plane-wave PAW DFT, with a dipole correction and Gaussian smearing of 0.01 eV, extrapolated to none. r²SCAN+rVV10 relaxed the slabs at a cutoff of 570 eV with the Γ point. rev-vdW-DF2, RPBE-D3, HSE06-D3 and ωB97M-V are self-consistent single points on those structures, at 510 eV (570 for ωB97M-V). D3 is the dftd3 library's, with zero damping for RPBE and Becke–Johnson damping for HSE06. The free adsorbate is in a box, at Γ, relaxed from a conformer that the learned potential OrbMol chose. The DFT code's cutoffs are the middle of a smooth edge, and its single points have its search for lower electronic states. The slab's runs have no spin, and that with the adsorbate was tested for a magnetic state.", "slab": "The slab was cut from a glass that the learned potential PET-MAD-S 1.6 quenched from the melt, and that r²SCAN+rVV10 relaxed to zero stress. Its lower part is held, and the cut bonds there are capped with H or OH. That potential chose which silanols to condense, and annealed the top, and r²SCAN+rVV10 then chose among several forms. Its cell has 58 O, 29 Si and 8 H, and one adsorbate on one side, which is 0.69 per nm².", "search": "The learned potential PET-MAD with D3 and another learned potential proposed poses from 240 starts and 48 further moves. DFT took a few steps in 10 trials, and went on to relax 3. The search was for the whole molecule, and didn't look for its reactions, whose products may lie much lower. Starts were put in contact, so a barrier may lie between the gas and a structure here.", "known_errors": "Against 14 measured energies of small molecules on hydroxylated silica, r²SCAN+rVV10 failed our check. It missed them by 0.51 eV on average (95% of their mean), mostly binding too strongly, and changes between like cases by 0.30 eV (326%). The other methods' errors in the energies were 83% in rev-vdW-DF2, 78% in RPBE-D3, 101% in HSE06-D3 and 93% in ωB97M-V. All but one of those cases set a powder against the best site of a small patch of glass, which has deep hollows and strained Si. They leave out additions across a Si–O bond, by a rule made after the first results. On quartz, the one crystal, r²SCAN+rVV10's error was 5%. None of those adsorbates had Zr. In 76 adsorptions of molecules on silicon and, less often, its oxide and nitride, mostly weak ones, the mean differences from our values corrected to CCSD(T) were 8% (0.05 eV) for r²SCAN+rVV10, 10% for rev-vdW-DF2, 12% for ωB97M-V, 15% for RPBE-D3 and 17% for HSE06-D3. In 70 random cases, two searches that were at least as thorough as this one differed by over 0.05 eV in five (by up to 1.2 eV, or about 50%), and in a sixth only one of them found a minimum with the molecule whole. So a lower structure is missed in a few per cent or more. In 25 cases, 1.3 to 2 times the area moved the energy by 0.02 eV on average (1%), and 0.19 at most. In 27 cases on nine crystalline faces, a slab half as thick again moved it by 0.01 eV on average (1%) and 0.08 at most, but on rutile TiO₂(110) the thickness moved it by up to 0.3 eV (12%). ", "notes": ["This is one patch of 1.5 nm² of one glass, whose sites differ from each other and from other patches'. It has strained small rings, and hollows about 5 Å deep. Its two silanols are a vicinal pair, with no hydrogen bond. One top Si is strongly flattened, and may be unusually reactive.", "The energies here count from a higher, metastable form."], "in_r²SCAN+rVV10": {"geometry": {"about": "A bond here is a distance within 0.4 Å of the sum of two covalent radii, or 0.3 Å with H.", "binding": "Its Zr is bonded to 1 O of the surface; 2 of its N are each bonded to 1 Si of the surface.", "bonds_to_the_surface": {"adsorbate Zr (which had bonds to 4 N) to surface O (which had bonds to 2 Si)": {"ang": [2.07], "bond_index_ICOBI": [0.63]}, "adsorbate N (which had bonds to 2 C and 1 Zr) to surface Si (which had bonds to 4 O)": {"ang": [1.84, 1.87], "bond_index_ICOBI": [0.61, 0.65]}}, "height_of_its_lowest_N_over_the_outermost_O_ang": 0.55, "its_most_changed_bonds_free_and_adsorbed_ang": {"Zr–N": [[2.059, 2.414], [2.058, 2.328], [2.058, 2.026], [2.058, 2.029]], "C–N": [[1.443, 1.482], [1.443, 1.481], [1.448, 1.484], [1.448, 1.479]], "C–H": [[1.097, 1.082], [1.092, 1.082], [1.101, 1.092], [1.101, 1.093]]}, "largest_move_in_the_slab_but_for_H_ang": {"O": 0.47}, "shortest_distance_to_its_periodic_images_ang": 5.15}, "parts_of_the_energy_eV": {"straining_the_slab": 3.52, "straining_the_adsorbate": 2.1, "between_its_periodic_images_without_the_slab": -0.01, "joining_the_two_in_those_shapes": -9.54}, "rVV10's_term_within_the_whole_eV": -0.75, "bader_charges_e": {"net_on_the_adsorbate's_atoms": 0.01, "at_its_closest_bonds_before_and_after": {"adsorbate Zr (which had bonds to 4 N)": [2.36, 2.4], "surface O (which had bonds to 2 Si)": [-1.66, -1.55], "adsorbate N (which had bonds to 2 C and 1 Zr)": [-1.26, -1.45], "surface Si (which had bonds to 4 O)": [3.31, 3.31]}}, "dipole_of_the_free_adsorbate_debye": 0.03, "shift_of_the_vacuum_level_on_adsorption_eV": -1.68, "other_relaxed_structures": [{"binding": "Its Zr is bonded to 1 O of the surface; 2 of its N are each bonded to 1 Si of the surface.", "closest_bonds": ["adsorbate Zr (which had bonds to 4 N) to surface O (which had bonds to 2 Si), 2.07 Å", "adsorbate N (which had bonds to 2 C and 1 Zr) to surface Si (which had bonds to 4 O), 1.84 Å"], "energy_from_the_same_zero_eV": -3.88}, {"binding": "Its Zr is bonded to 2 O of the surface; 2 of its N are each bonded to 1 Si of the surface. It has gone into one of the slab's bonds. Within the slab 2 Si–O bonds opened.", "energy_from_the_same_zero_eV": -3.48}], "structure": {"about": "In Å, from the slab's nearest atom, with z along the outward normal.", "cell_ang": [[12.048, 0.0, 0.0], [-0.184, 12.041, 0.0], [0.0, 0.0, 34.0]], "adsorbate": ["Zr -1.07 1.15 2.75", "C 0.80 3.34 3.33", "N 0.00 2.33 4.00", "C 0.08 2.45 5.44", "H 0.53 4.35 3.67", "H 1.87 3.21 3.52", "H 0.65 3.32 2.25", "H 1.10 2.29 5.80", "H -0.57 1.73 5.94", "H -0.23 3.45 5.76", "C -4.19 2.24 2.52", "N -2.83 2.69 2.15", "C -2.61 3.95 2.92", "H -4.92 3.03 2.27", "H -4.47 1.34 1.99", "H -4.24 2.07 3.60", "H -1.60 4.30 2.83", "H -2.83 3.75 3.97", "H -3.28 4.74 2.56", "C 1.93 0.51 1.85", "N 0.60 -0.12 1.73", "C 0.68 -1.51 2.23", "H 1.91 1.53 1.46", "H 2.67 -0.06 1.27", "H 2.24 0.54 2.90", "H -0.27 -2.02 2.09", "H 1.46 -2.07 1.71", "H 0.93 -1.49 3.30", "C -1.37 -0.74 4.86", "N -2.14 -0.27 3.72", "C -3.33 -1.07 3.52", "H -0.41 -0.20 4.94", "H -1.90 -0.59 5.81", "H -1.12 -1.80 4.76", "H -3.91 -0.71 2.68", "H -3.07 -2.12 3.32", "H -3.97 -1.06 4.42"], "nearest_atoms_of_the_slab": ["Si 0.00 0.00 0.00", "Si -2.22 2.54 0.39", "O -0.88 1.57 0.73", "O -3.28 1.11 0.25", "O -1.31 4.02 0.58", "O -4.38 -1.32 0.43", "O 1.01 -1.28 -0.56", "O -2.25 6.47 0.92", "O -1.52 -0.78 0.08", "O 2.55 5.06 1.44", "O 0.76 1.13 -0.97", "O 2.89 -4.39 0.91", "Si -1.12 5.55 0.16", "Si -3.12 -0.41 -0.21", "H 3.48 5.14 1.64", "O 0.34 6.15 0.64", "O 3.14 -0.40 -1.96", "H -2.64 7.17 0.39", "Si 2.17 -1.66 -1.62", "O -2.60 2.93 -1.19", "O 3.17 -2.85 -1.12", "Si 4.05 -3.73 -0.08", "Si 1.94 6.23 0.47", "Si -5.65 -1.91 -0.45", "O 5.25 -2.74 0.44"]}}, "orbital_levels_from_the_vacuum_eV": {"about": "A thin slab's edges differ from a thick crystal's, and may be those of either face. An empty level within 1.2 eV of the vacuum is left out.", "r²SCAN+rVV10": {"clean_slab_over_the_whole_zone": {"highest_filled": -8.0, "lowest_empty": -2.19}, "free_adsorbate": {"highest_filled": -4.71}, "with_the_adsorbate_on_the_mesh": {"highest_filled": -5.25, "shares_of_those_on_the_adsorbate": [0.99]}}, "HSE06": {"clean_slab_over_the_whole_zone": {"highest_filled": -8.93, "lowest_empty": -2.01}, "free_adsorbate": {"highest_filled": -5.35}, "with_the_adsorbate_on_the_mesh": {"highest_filled": -5.86, "shares_of_those_on_the_adsorbate": [0.99]}}}, "runs_below": "They are those on the slab with its adsorbate, and any that ran out of memory. The references' had like inputs, and are left out with their warnings. The first steps were stopped after six on purpose, which the DFT code can call a failure.", "run_times": ["run in the DFT code that needed more memory, 5 runs: 66 to 429 s each on 8 vCPUs (AMD EPYC, Intel Xeon).", "relaxations with a learned potential, and not DFT (132 atoms): 60 s on one shared H100.", "search for poses with the learned potential PET-MAD-S 1.6.0 and D3 (132 atoms): 1,507 s on 16 vCPUs (Intel Xeon).", "r²SCAN+rVV10 first steps from several poses in the DFT code, 3 runs (132 atoms): 372 to 804 s each on 8 vCPUs (Intel Xeon).", "r²SCAN+rVV10 relaxation, 3 runs (132 atoms): 291 to 396 s each on 8 vCPUs (AMD EPYC, Intel Xeon).", "r²SCAN+rVV10 single point, 3 runs (132 atoms): 100 to 281 s each on 16 vCPUs (AMD EPYC, Intel Xeon).", "rev-vdW-DF2 and RPBE single points (132 atoms): 38 s on 8 vCPUs (AMD EPYC).", "HSE06 single point (132 atoms): 765 s on 8 vCPUs (Intel Xeon).", "ωB97M-V single point (132 atoms): 666 s on 16 vCPUs (Intel Xeon)."]}